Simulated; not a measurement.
{"formula": "Ag2CdSiTe4", "space_group": "I-42m", "property": "point defect", "of": {"defect": "N on Te's site"}, "method": {"name": "r²SCAN+rVV10 supercell at one k-point, searched from several starting structures in PBEsol, corrected for its size, and set against HSE06's band edges", "program": "VASP 6.6.1, with our DFT code for the band edges and the permittivity, and pydefect 0.10.1 for the correction", "known_error": "Twenty-four acceptors' levels were 0.26 eV from measured ones on average, and mostly too deep; formation energies were 0.5 eV off for Schottky and Frenkel pairs, nearly all in halides, and a like calculation of neutral oxygen vacancies was 0.8 eV off."}, "notes": ["Charges from +3 to −1 were calculated, in a supercell of 48 atoms whose images lie 11.7 Å apart. There, at one mean-value k-point, away from Γ, VASP relaxed twelve defect structures with PBEsol, and then, with r²SCAN+rVV10, the best at each charge that the defect held. A relaxation stops, often at its first step in the second functional, once it is predicted to gain under 4 meV more in the first or 8 meV in the second, and that gain is counted. One that runs out of steps may have up to 50 meV left. The size correction (after Kumagai and Oba) uses a static permittivity of 11.0 to 12.1 by axis.", "Only the nearest neighbours are listed, so longer bonds may be left out.", "The remaining notes are on the crystal's structure and ground state.", "r²SCAN+rVV10 puts Cu's and Ag's filled d levels too high, so such a compound's gap is typically 0.6 to 1.1 eV too narrow, and can close.", "With spin–orbit coupling a gap in r²SCAN+rVV10 is usually too narrow, so it needn't be nearer the real one than the gap without."], "caution": "Some of these results are doubtful; see the notes after them.", "structure": {"cell": {"a": 6.269, "c": 12.613}, "sites": [["Ag", "4d", 0, 0.5, 0.25], ["Cd", "2a", 0, 0, 0], ["Si", "2b", 0, 0, 0.5], ["Te", "8i", 0.2276, 0.2276, 0.3785]], "relaxed_in": "r²SCAN+rVV10", "starting_structure": "a calculated one, made by putting other elements into a structure from the Materials Project or the Crystallography Open Database and relaxing it with the learned potential PET-OMat"}, "values": {"stable_charges": null, "transition_levels": null, "formation_energy_with_fermi_level_at_valence_band_top_eV": null, "formation_energy_with_fermi_level_in_mid_gap_eV": null}, "ground_state": {"method": "r²SCAN+rVV10", "program": "our DFT code", "energy_above_hull_meV_per_atom": 13, "magnetic_order": "none"}, "notes_on_the_results": {"notes": ["The band edges are HSE06's, by our DFT code, 1.1 eV apart. Aligned by the mean electrostatic potential, HSE06's valence-band top lies 0.29 eV below r²SCAN+rVV10's, and its conduction-band bottom 0.18 eV above r²SCAN+rVV10's, whose gap is 0.64 eV with the supercell's settings. These values leave out spin–orbit coupling, which narrows the ground state's gap by 0.19 eV. Unless it is said below, a deep level stays put while those edges move, so its depth changes by that edge's shift.", "The defect's levels aren't settled, since at a charge of +3 and +2 the whole cell rearranged. Started from the same rearrangement, the perfect supercell gains nothing that matters in PBEsol, so the rearrangement is the defect's own, and reaches too far for this cell.", "The study goes on without counting those runs of the defect, so none of the numbers below is settled. That leaves no calculated state at a charge of +3 and +2, though one there may be stable. It may lie far lower, so any formation energy below may be far too high, and any charge beyond those that were calculated is a guess. As the Fermi level rises through the gap, the defect's charge goes from 0 to −1. (0/−1) is shallow: no deeper state of its hole was found, and a hydrogen-like model with a calculated band mass of 0.45 free-electron masses binds it by roughly 0.044 eV.", "At a charge of −1, it has 1 Si at 1.68 Å, 2 Ag at 2.25 Å and 1 Cd at 2.24 Å, where Te had 1 Si at 2.53 Å, 2 Ag at 2.75 Å and 1 Cd at 2.86 Å, and lies 0.4 Å off the site, and 2 Ag atoms have moved 0.7 Å towards the defect's site.", "Formation energy, not settled: 3.51 eV with the Fermi level in mid-gap (4.02 eV at the valence-band top and 2.95 eV at the conduction-band bottom), under the conditions of growth that favour the defect most, with chemical potentials, counted from the elements at 0 K, of −2.16 eV for N and 0.00 eV for Te, in equilibrium with elemental Te, solid CdTe from the Materials Project, solid Ag₈SiTe₆ from Alexandria and solid Si₃N₄ from the Materials Project. These energies put the crystal 13 meV per atom above its competing phases of other formulas, which is within the functional's error, so it is taken as level with them, which narrows the chemical potentials' range or fixes them.", "At a charge of +3 and +2 at least one starting structure didn't settle, or rearranged the whole cell, and is left out.", "These further numbers aren't settled. States at a charge of +3 and +2 aren't counted, since the whole cell rearranged. If they are counted, then by r²SCAN+rVV10's own states, at +3, +2, +1 and −1, the uncounted state at a charge of +3 misses being stable by 1.98 eV, and the uncounted state at a charge of +2 misses being stable by 1.31 eV. A carrier in a wide orbital is counted from its band edge there, and moves with it from r²SCAN to HSE06. The energy of so spread a hole depends on the cell. At its one k-point, the perfect crystal's highest filled level lies 0.24 eV below the valence-band top."]}, "run_times": {"this_property": ["Our DFT code, r²SCAN single point, 2 runs (8 atoms): 8 s (36 k-points) and 8 s (147 k-points) on 4 vCPUs (AMD EPYC).", "Our DFT code, r²SCAN single point with band energies, 5 runs (8 atoms): from 7 s (5×5×5 k-mesh, bands at 11 k-points) to 16 s (5×5×5 k-mesh, bands at 61 k-points) on 4 vCPUs, summing to 55 s.", "Our DFT code, HSE06 single point with band energies (8 atoms, 75 k-points, bands at 2 k-points): 79 s on 16 vCPUs (AMD EPYC).", "Our DFT code, HSE06 single point (8 atoms, 75 k-points): 25 s on 16 vCPUs (Intel Xeon 6975P-C).", "Our DFT code, r²SCAN DFPT Γ-point phonons, permittivity and Born charges with their ground state (8 atoms, 147 k-points, further k-points of its own for the field's response): 4.5 min on 4 vCPUs (Intel Xeon 6975P-C).", "pydefect, finite-size charge corrections, 13 runs: 2 to 3 s each on 4 vCPUs (AMD EPYC), summing to 34 s.", "Its runs, timed or not, include those on the perfect crystal, and any on an element, but not those behind its hull of competing phases."]}}